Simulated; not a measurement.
{"property": "core-level binding energies and their shifts (XPS)", "surface": "bare GaN(10-10)", "species": "AlMe3 (trimethylaluminium), after a reaction on the surface. It is split into CH3Al (bonded to the surface's Ga and N) and 2 × CH3 (bonded to the surface's Ga). Within the adsorbate 2 Al–C bonds opened.", "structure_from": "r²SCAN+rVV10 in our DFT code relaxed it, after a search with a learned potential. That search was for the whole adsorbate and met this product on the way, so other products may lie lower, and the barrier to it wasn't calculated. In that functional it lies at -3.42 eV from the clean slab and the free adsorbate.", "series": ["Core levels of the products of the adsorption of the methylaluminium chlorides on bare GaN(10-10), changing the number of Cl", "Core levels of the products of the adsorption of compounds of Al on bare GaN(10-10), changing the ligands", "Core levels of the products of the adsorption of the compounds MMe3 on bare GaN(10-10), changing the central atom M", "Core levels of the products of the adsorption of AlMe3 on the bare nonpolar faces of hexagonal semiconductors, changing the compound", "Core levels of the products of the adsorption of AlMe3 on GaN(10-10), changing how the surface is ended"], "slab": "The slab was cut from the bulk crystal, with 4 bilayers and a bare, relaxed back. The lowest 2 are held. Here its cell has 48 Ga, 48 N, Al, 3 C and 9 H in all, on 0.99 nm², which makes 1.01 of the added species per nm².", "definition": "A binding energy is the energy that takes one electron out of that atom's core shell, with the other electrons relaxed and the nuclei held, as in the main line of an X-ray photoelectron spectrum (XPS). It counts from the clean face's vacuum level, with the substrate's own lines held where they are on the clean face, as spectra are aligned in practice. A measured spectrum counts from the sample's Fermi level, and so lies several eV lower, so it's the distances between the lines here, the substrate's included, that compare with one. A shift is this line less the other, so that a positive one is a higher binding energy. Its initial-state part is the change in the depth of the shell's Kohn–Sham level without a hole, and its final-state part is the rest, which is negative where the hole is better screened. Satellites, multiplets and vibrations are left out.", "method": "Plane-wave PAW DFT in VASP 6.6.1, in r²SCAN, HSE06 and PBEsol, all on that one structure, with a cutoff of 450 eV, real-space projectors, Gaussian smearing of 0.05 eV, the Γ point, and the Coulomb kernel cut off across the vacuum. The PAW files are Ga_d, N_GW, Al_GW, C and H. Each energy is the difference of two self-consistent total energies, with and without the hole (ΔSCF). The hole is spherical and has no spin, and the rest of the core is frozen. The runs have no spin. The electron leaves the slab. Our own classical correction turns the thin slab, with a hole in every cell, into a thick solid with one hole. It treats the hole as a charge in a layered dielectric (after Komsa and Pasquarello, Phys. Rev. Lett. 110, 095505, 2013), whose permittivity is the slab's own answer to a field in r²SCAN. With a hole the bands' fillings are held, with few or no empty bands, so VASP's warnings of too few bands and of their order are expected. The energy is minimised until a step gains under 3 meV, or for at most 16 steps (twice, if those still gain over 30), in PBEsol from the ground state's orbitals, and then in each other functional from the last one's. That aims at the state which grows out of the ground state, though where the hole pulls an empty level down, electrons can drift into it. Charges are Bader's, from critic2, and count the hole's own. They're only a rough guide to a shift, since a hole makes its atom's basin swell, and the border between two atoms of one element moves easily. So a species' gain of Bader electrons overstates what the hole draws from the slab, most of all where its atom is bonded to the surface. A bond here is a distance within about 0.4 Å of the sum of two covalent radii. For H that is 0.3 Å, so a line's fragment may be named without an H that bridges to the surface.", "scale": "The calculation gives only differences, so each functional is made to match one measured line of each element, which no shift depends on: Al 2p3/2 at 72.7 eV from the Fermi level in aluminium (as given by Preobrajenski et al., 2021), with HSE06 made to match r²SCAN on AlCl3 gas instead; C 1s at 290.84 eV in CH4 gas (as given by Wang and Chong, 2025); Ga 2p3/2 at 1116.4 eV from the Fermi level in gallium (as given by the X-Ray Data Booklet), with HSE06 made to match r²SCAN on GaMe3 gas instead; N 1s at 405.52 eV in NH3 gas (as given by Jana and Herbert, 2023). ", "known_errors": "Our lab check was on OH, water and small molecules on oxides, half of them on TiO₂. r²SCAN missed 14 measured shifts between two lines of one element in one sample by 0.30 eV on average, or 11% of their mean size (HSE06 by 0.31 eV and PBEsol by 0.29 eV), and by 1.1 at most, and had the right sign in 14 of the 14 of 0.2 eV or more. It missed 4 distances between lines of unlike elements by 0.34 eV on average, or 0.16% (HSE06 by 0.26 eV and PBEsol by 0.53 eV), and by 0.5 at most. That met our own marks. It had no case like this one, with such a species on this sort of substrate, so these values' errors may be larger. The scale of Al and Ga is set in a metallic crystal, and carries over to other materials less well. On such scales r²SCAN's binding energies of gases were off from measurements by -0.1 to +0.1 eV for Sn, -1.2 to -0.3 eV for Ti, -1.1 to -0.3 eV for Cr, +0.3 to +0.4 eV for Fe and +0.2 to +0.9 eV for Co (at most 0.3%), and no other element was tested. A distance between such a line and another element's has that error too, and shifts between like compounds should be surer. On the molecules by which we chose the PAW files, r²SCAN's shifts differed on average from those of all-electron PySCF, whose whole core relaxes, by 0.15 eV for Al (6%; 6 molecules; 0.09 eV in the final-state part alone), 0.05 eV for C (1%; 10 molecules; 0.03 eV in the final-state part alone), 0.04 eV for Ga (2%; 4 molecules; 0.29 eV in the final-state part alone) and 0.04 eV for N (1%; 8 molecules; 0.02 eV in the final-state part alone). In tests on a few insulators and semiconductors, a line moved by 0.03 eV on average and 0.16 at most with the holes twice as far apart, at the same coverage (21 holes, in PBEsol); by 0.03 eV on average and 0.10 at most with a thicker slab (9 holes, in PBEsol); by 0.01 eV on average and 0.08 at most with a finer k-mesh (15 holes, in PBEsol); by 0.03 eV on average and 0.13 at most with a cutoff of 600 eV and exact projectors (9 holes, in r²SCAN). Between our thin slabs of one compound, the distance of the substrate's own lines from each other varies by up to about 0.4 eV (0.7 in SrTiO₃). No shift of a surface species from a free molecule was checked against measurements, and such a one also has the error of the face's vacuum level. The lines are for this coverage, and include the field of the species in the other cells. In three PBEsol tests outside metals, a quarter of the coverage moved a line by 0.14 to 0.37 eV, or 14 to 27% of the species' change to the vacuum level. A line also depends on its structure: bonds 0.02 Å shorter moved one molecule's Hf 4f by 0.22 eV.", "substrate": {"about": "Its own lines are of a hole on one atom near the clean slab's middle, which is only 5 Å under its outermost atoms, moved by their initial-state shifts to the mean of that element's atoms there.", "binding_energy_eV": {"Ga 2p3/2": {"r²SCAN": 1121.56, "HSE06": 1121.52, "PBEsol": 1121.49}, "N 1s": {"r²SCAN": 401.79, "HSE06": 401.79, "PBEsol": 402.08}}, "electronic_permittivity_in_the_slab's_middle_in_r²SCAN": 5.9, "change_of_the_vacuum_level_from_the_clean_face's_in_r²SCAN_eV": -0.28}, "lines": [{"line": "Al 2p3/2", "atom": "Al1", "which_is": "Al in CH3Al, bonded to C, and to 2 N and Ga of the surface", "atoms_like_it_with_itself": 1, "bond_lengths_ang": {"C": [1.93], "surface N": [1.88, 1.88], "surface Ga": [2.46]}, "height_over_the_clean_face's_outermost_heavy_atom_ang": 1.3, "binding_energy_eV": {"r²SCAN": 79.22, "HSE06": 79.17, "PBEsol": 79.12}, "shifts": [{"from": "free AlMe3's Al bonded to 3 C", "eV": {"r²SCAN": -0.12, "HSE06": -0.13, "PBEsol": -0.2}, "initial-state_part_in_r²SCAN_eV": 1.74, "final-state_part_in_r²SCAN_eV": -1.86}], "in_r²SCAN": {"bader_charge_without_and_with_the_hole_e": [2.3, 2.35], "species'_gain_of_bader_electrons_with_the_hole": 0.51, "correction_for_the_hole's_images_already_included_eV": 3.36}}, {"line": "C 1s", "atom": "C2", "which_is": "C in CH3, bonded to 3 H, and to Ga of the surface", "atoms_like_it_with_itself": 2, "bond_lengths_ang": {"H": [1.09, 1.09, 1.09], "surface Ga": [1.98]}, "height_over_the_clean_face's_outermost_heavy_atom_ang": 2.0, "binding_energy_eV": {"r²SCAN": 288.4, "HSE06": 288.35, "PBEsol": 288.52}, "shifts": [{"from": "free AlMe3's C bonded to 3 H and Al", "eV": {"r²SCAN": -1.05, "HSE06": -1.12, "PBEsol": -1.03}, "initial-state_part_in_r²SCAN_eV": 0.72, "final-state_part_in_r²SCAN_eV": -1.77}], "in_r²SCAN": {"bader_charge_without_and_with_the_hole_e": [-0.43, -1.23], "species'_gain_of_bader_electrons_with_the_hole": 0.37, "correction_for_the_hole's_images_already_included_eV": 3.49}}, {"line": "C 1s", "atom": "C3", "which_is": "C in CH3Al, bonded to 3 H and Al", "atoms_like_it_with_itself": 1, "bond_lengths_ang": {"H": [1.09, 1.09, 1.1], "Al": [1.93]}, "height_over_the_clean_face's_outermost_heavy_atom_ang": 3.1, "binding_energy_eV": {"r²SCAN": 289.2, "HSE06": 289.22, "PBEsol": 289.28}, "shifts": [{"from": "free AlMe3's C bonded to 3 H and Al", "eV": {"r²SCAN": -0.25, "HSE06": -0.26, "PBEsol": -0.26}, "initial-state_part_in_r²SCAN_eV": 1.08, "final-state_part_in_r²SCAN_eV": -1.33}], "in_r²SCAN": {"bader_charge_without_and_with_the_hole_e": [-0.76, -1.41], "species'_gain_of_bader_electrons_with_the_hole": 0.2, "correction_for_the_hole's_images_already_included_eV": 3.76}}, {"line": "Ga 2p3/2", "atom": "Ga4", "which_is": "surface Ga bonded to 4 N, and to Al of the species", "atoms_like_it_with_itself": 1, "bond_lengths_ang": {"N": [1.86, 1.95, 1.95, 1.95], "species Al": [2.46]}, "height_over_the_clean_face's_outermost_heavy_atom_ang": -1.1, "binding_energy_eV": {"r²SCAN": 1121.78, "HSE06": 1121.74, "PBEsol": 1121.69}, "shifts": [{"from": "the substrate's own line", "eV": {"r²SCAN": 0.22, "HSE06": 0.22, "PBEsol": 0.2}, "initial-state_part_in_r²SCAN_eV": 0.25, "final-state_part_in_r²SCAN_eV": -0.03}], "in_r²SCAN": {"bader_charge_without_and_with_the_hole_e": [1.56, 1.87], "correction_for_the_hole's_images_already_included_eV": 3.11}}, {"line": "N 1s", "atom": "N5", "which_is": "surface N bonded to 3 Ga, and to Al of the species", "atoms_like_it_with_itself": 2, "bond_lengths_ang": {"Ga": [1.95, 1.96, 2.03], "species Al": [1.88]}, "height_over_the_clean_face's_outermost_heavy_atom_ang": 0.1, "binding_energy_eV": {"r²SCAN": 401.65, "HSE06": 401.67, "PBEsol": 401.91}, "shifts": [{"from": "the substrate's own line", "eV": {"r²SCAN": -0.14, "HSE06": -0.12, "PBEsol": -0.17}, "initial-state_part_in_r²SCAN_eV": -0.3, "final-state_part_in_r²SCAN_eV": 0.16}], "in_r²SCAN": {"bader_charge_without_and_with_the_hole_e": [-1.84, -1.47], "correction_for_the_hole's_images_already_included_eV": 3.2}}, {"line": "Ga 2p3/2", "atom": "Ga6", "which_is": "surface Ga bonded to 3 N, and to C of the species", "atoms_like_it_with_itself": 2, "bond_lengths_ang": {"N": [1.96, 1.97, 2.03], "species C": [1.98]}, "height_over_the_clean_face's_outermost_heavy_atom_ang": 0.1, "binding_energy_eV": {"r²SCAN": 1121.59, "HSE06": 1121.54, "PBEsol": 1121.52}, "shifts": [{"from": "the substrate's own line", "eV": {"r²SCAN": 0.03, "HSE06": 0.03, "PBEsol": 0.03}, "initial-state_part_in_r²SCAN_eV": -0.06, "final-state_part_in_r²SCAN_eV": 0.09}], "in_r²SCAN": {"bader_charge_without_and_with_the_hole_e": [1.48, 1.78], "correction_for_the_hole's_images_already_included_eV": 3.22}}], "agreement_of_the_functionals": {"shifts_whose_sign_they_agree_on": 5, "shifts_whose_sign_they_disagree_on": 0, "other_shifts_within_0.1_eV_of_zero_in_one_or_more": 1, "their_mean_span": "0.04 eV, or 15% of the shifts' mean size"}, "clean_face's_top_atoms'_binding_energies_in_r²SCAN_eV": ["N bonded to 3 Ga, 0.0 Å deep: 400.98", "Ga bonded to 3 N, 0.3 Å deep: 1122.21", "Ga bonded to 4 N, 0.8 Å deep: 1121.22", "N bonded to 4 Ga, 0.9 Å deep: 402.21"], "structure": {"about": "In Å, with z along the outward normal. The atoms with lines are numbered, and the rest of the species and the slab's nearest atoms follow.", "cell_ang": [[10.845, 0.0, 0.0], [-4.937, 9.095, 0.0], [0.0, 0.0, 23.0]], "atoms": ["Al1 0.00 0.00 0.00", "C2 2.82 -1.59 0.73", "C3 -0.34 0.60 1.80", "Ga4 -0.19 0.38 -2.43", "N5 -1.16 -0.82 -1.23", "Ga6 2.44 -1.18 -1.16", "C -0.25 -3.13 0.75", "H 0.23 -2.39 1.40", "H 0.28 -4.07 0.87", "H -1.28 -3.25 1.11", "H -0.93 -0.13 2.37", "H -0.92 1.53 1.78", "H 0.58 0.80 2.35", "H 2.21 -1.04 1.46", "H 2.72 -2.66 0.92", "H 3.86 -1.32 0.93", "N 0.13 -0.21 -4.16", "N 1.34 0.52 -1.22", "N -1.11 2.08 -2.23", "Ga -2.92 -1.14 -2.04", "N 1.33 -2.44 -2.18", "N 4.11 -0.94 -2.18", "Ga -0.33 -2.67 -1.17", "N -3.76 3.61 -1.32", "N -0.97 5.13 -1.33", "Ga -1.62 -0.39 -4.96", "Ga 1.22 1.15 -4.96", "Ga 1.06 -1.93 -4.02", "Ga -2.68 4.96 -2.11", "Ga 2.56 1.83 -2.03", "Ga -1.46 2.71 -4.12", "Ga 0.15 6.47 -2.08", "N -3.89 0.55 -2.17", "Ga 5.15 0.51 -1.55", "N -2.66 -1.67 -3.97", "N -1.44 -3.95 -2.17", "Ga 3.80 -0.38 -4.03", "Ga -2.91 2.05 -1.60", "Ga -0.12 3.57 -1.60", "N -4.05 -2.44 -1.28"]}, "run_times": ["the ground state of a slab in VASP, in PBEsol and then r²SCAN and then HSE06, with its answer to a field (109 atoms): 1,473 s on 16 vCPUs (AMD EPYC).", "a core hole of a slab in VASP, in PBEsol and then r²SCAN and then HSE06, 6 runs (109 atoms): 932 to 1,090 s each on 16 vCPUs (AMD EPYC, Intel Xeon)."]}